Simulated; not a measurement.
{"formula": "In4Sn4Bi3", "space_group": "P-1", "property": "plasma frequency and Fermi velocity", "method": {"name": "r²SCAN+rVV10", "program": "The DFT code and BoltzTraP2 26.3.1", "known_error": "In our tests on 28 metals, its plasma frequencies missed the measured ones by 13% in the median and were mostly too high, most of all in the magnets Fe and FeSn, at 1.7 and 2.6 times the measured."}, "notes": ["BoltzTraP2 interpolated the bands from 15914 irreducible k-points. The sums over the Fermi surface are at 300 K, without spin–orbit coupling. The plasma frequency is Drude's, unscreened. All electrons are taken to have one mean free path λ, which isn't calculated. Correlations that make electrons heavier are left out."], "caution": "The crystal's structure or ground state is in some doubt; see the notes after the results.", "values": {"plasma_frequency_eV": 7.22, "rms_fermi_velocity_1e5_m_per_s": 10.8, "resistivity_times_mean_free_path_1e-16_ohm_m2": 10.8, "lowest_plasma_frequency_eV": 7.02, "highest_plasma_frequency_eV": 7.5, "resistivity_times_mean_free_path_along_best_axis_1e-16_ohm_m2": 9.82, "resistivity_times_mean_free_path_along_worst_axis_1e-16_ohm_m2": 11.5}, "structure": {"cell": {"a": 3.285, "b": 6.423, "c": 14.923, "alpha": 84.24, "beta": 95.89, "gamma": 89.53}, "sites": [["In", "2i", 0.1836, 0.4673, 0.367], ["In", "2i", 0.4497, 0.6262, 0.9101], ["Sn", "2i", -0.0913, 0.2812, 0.8143], ["Sn", "2i", 0.2691, 0.1798, 0.54], ["Bi", "1a", 0, 0, 0], ["Bi", "2i", 0.3592, 0.9056, 0.7258]], "relaxed_in": "r²SCAN+rVV10", "starting_structure": "a calculated one from the Alexandria database"}, "ground_state": {"method": "r²SCAN+rVV10", "program": "dft", "energy_above_hull_meV_per_atom": 69, "magnetic_order": "none"}, "notes_on_the_results": {"notes": ["The plasma frequency is 7.50 eV at 2° from a, 7.13 at 28° from [111] and 7.02 at 17° from [1−11], with a root mean square of 7.22. On their own k-mesh, these sums have 0.48 states per eV and atom at the Fermi level.", "The resistivity times λ is 9.82 × 10⁻¹⁶ Ω m² along a, 11.3 at 18° from b and 11.5 at 18° from the normal to the ab plane, with a harmonic mean of 10.8.", "The remaining notes are on the crystal's structure and ground state.", "The crystal's relaxation moved far from the starting structure."]}, "run_times": {"this_property": ["r²SCAN+rVV10 single point with band energies, 25 runs (11 atoms, 168 k-points): from 18 s (bands at 142 k-points) to 1.7 min (bands at 1,591 k-points) on 16 vCPUs, summing to 25 min.", "BoltzTraP2, band interpolation and Boltzmann transport, 4 runs (11 atoms, 11 bands): from 11 s (142 irreducible k-points) to 37 s (2,746 irreducible k-points) on 4 vCPUs (AMD EPYC), summing to 84 s.", "BoltzTraP2, band interpolation and Boltzmann transport, 2 runs (11 atoms): 3.3 min (11 bands, 7,791 irreducible k-points) and 13 min (12 bands, 15,914 irreducible k-points) on 32 vCPUs (Intel Xeon).", "Together these used 16 vCPU-hours."]}}